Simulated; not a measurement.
{"formula": "CdZnSeS", "space_group": "P3m1", "property": "electronic permittivity and Born charges", "method": {"name": "HSE06 perturbation theory, with the ions held, on the structure from r²SCAN", "program": "dft", "known_error": "In our tests of HSE06 on 19 crystals without moments, the electronic permittivity was typically 2% from the measured one, and at worst 35% too low."}, "notes": ["The indices and the reflectance, at normal incidence, hold well below the gap and above the vibrations, and the polarisability is by Clausius and Mossotti's relation. A single permittivity is a mean over directions, and the single index and the reflectance follow from the mean electronic permittivity. The principal indices are listed lowest first, and the birefringence is their spread.", "Tensors have x along a and y in the plane of a and b, and a Born tensor is that of the atom at its site's listed position, with a row for each direction of the field.", "The structure's stability wasn't tested in HSE06.", "The remaining notes are on the crystal's structure and ground state.", "The gap in r²SCAN is typically 20 to 30% too narrow, by our tests."], "caution": "Some of these results are doubtful; see the notes after them.", "structure": {"cell": {"a": 4.041, "c": 6.775}, "sites": [["Cd", "1a", 0, 0, 0], ["Zn", "1b", "1/3", "2/3", 0.4721], ["Se", "1b", "1/3", "2/3", 0.833], ["S", "1a", 0, 0, 0.3733]], "relaxed_in": "r²SCAN", "starting_structure": "a calculated one from the Materials Project"}, "values": {"electronic_permittivity": 5.64, "refractive_index": 2.37, "principal_refractive_indices": [2.357, 2.357, 2.408], "birefringence": 0.052, "reflectance_below_the_gap": 0.166, "electronic_polarisability_Å3_per_formula_unit": 13.9, "electronic_permittivity_tensor": [[5.55, 0, 0], [0, 5.55, 0], [0, 0, 5.8]], "born_charges_e": [{"site": "Cd", "mean": 2.09, "tensor": [[2.02, 0, 0], [0, 2.02, 0], [0, 0, 2.23]]}, {"site": "Zn", "mean": 2.14, "tensor": [[2.1, 0, 0], [0, 2.1, 0], [0, 0, 2.22]]}, {"site": "Se", "mean": -2.01, "tensor": [[-1.9, 0, 0], [0, -1.9, 0], [0, 0, -2.25]]}, {"site": "S", "mean": -2.22, "tensor": [[-2.23, 0, 0], [0, -2.23, 0], [0, 0, -2.2]]}]}, "ground_state": {"method": "r²SCAN", "program": "dft", "energy_above_hull_meV_per_atom": 87, "magnetic_order": "none"}, "notes_on_the_results": {"notes": ["Those differ slightly, which adds to the error of any difference between the runs, and can by itself fail a check.", "The field's first k-mesh was too coarse, so HSE06's response is from a finer one.", "Where the gap without exact exchange is narrow or closed, as it is here, HSE06's electronic permittivity can be far off."]}, "run_times": {"this_property": ["HSE06 single point (4 atoms, 108 k-points): 12 s on 16 vCPUs (AMD EPYC).", "HSE06 DFPT permittivity and Born charges with their ground state (4 atoms, 108 k-points): 3.0 min on 16 vCPUs (AMD EPYC).", "r²SCAN DFPT permittivity and Born charges with their ground state (4 atoms, 108 k-points): 41 s on 4 vCPUs (AMD EPYC).", "r²SCAN DFPT permittivity and Born charges with their ground state (4 atoms, 288 k-points, 1,125-point k-mesh for the density and further k-points of its own for the field's response): 1.7 min on 4 vCPUs (AMD EPYC).", "HSE06 DFPT permittivity and Born charges with their ground state (4 atoms, 375 k-points, further k-points of its own for the field's response): 60 s on 32 vCPUs (AMD EPYC).", "Together these used 94 vCPU-minutes."]}}